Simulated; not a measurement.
{"formula": "NaTeCl6", "space_group": "C2/m", "property": "magnetic ground state among collinear orders", "method": {"name": "r²SCAN+rVV10", "program": "dft", "known_error": "On insulators without a U in our tests, it told rightly whether a magnet has a net moment or is an antiferromagnet in 124 of 135, missed measured ordered moments by 0.4 μB on average, and gave an order to 9 of 22 that really have none. Its competing phases and elements may have used any of our builds. Put on one zero, their energies agreed within 0.13 meV per atom in nine of ten, but about one magnetic run in fifty ended in another state."}, "notes": ["The moments are spins alone, and a site's is that within a sphere whose radius is about 0.4 of its atom's shortest bond.", "A label such as Cl1 counts that element's sites, in the structure's order.", "The values leave out spin–orbit coupling."], "caution": "Some of these results are doubtful; see the notes after them.", "structure": {"cell": {"a": 6.718, "b": 10.653, "c": 6.366, "beta": 107.65}, "sites": [["Na", "2a", 0, 0, 0], ["Te", "2d", 0, 0.5, 0.5], ["Cl", "4i", 0.2568, 0, 0.7176], ["Cl", "8j", 0.2087, 0.3362, 0.7413]], "relaxed_in": "r²SCAN+rVV10", "starting_structure": "a calculated one from the Alexandria database"}, "values": {"magnetic_order": "antiferromagnetic", "kind_of_order_is_decided_in_this_method": true, "net_moment_μB_per_formula_unit": 0.0, "site_moments_μB": {"Te": [0.13, -0.13], "Cl1": [0.1, -0.1], "Cl2": [0.11, -0.11]}, "list_of_orders": [{"order": "the ground state's order (spins opposed in none of the Cl1–Cl2 pairs at 3.61 Å, half of the Cl2–Cl2 pairs at 3.73 Å and all of the Cl1–Cl2 pairs at 3.83 Å)", "energy_meV_per_magnetic_atom": -1.1}, {"order": "spins opposed in half of the Cl1–Cl2 pairs at 3.61 Å, half of the Cl2–Cl2 pairs at 3.73 Å and none of the Cl1–Cl2 pairs at 3.83 Å", "energy_meV_per_magnetic_atom": -0.7}, {"order": "spins opposed in all of the Cl1–Cl2 pairs at 3.61 Å, all of the Cl2–Cl2 pairs at 3.73 Å and none of the Cl1–Cl2 pairs at 3.83 Å", "energy_meV_per_magnetic_atom": -0.7}, {"order": "parallel spins", "energy_meV_per_magnetic_atom": 0}]}, "ground_state": {"method": "r²SCAN+rVV10", "program": "dft", "energy_above_hull_meV_per_atom": 68}, "notes_on_the_results": {"notes": ["By their coarse meshes of k-points, the list's energies can be several meV off.", "Spins are parallel out to 3.60 Å, and opposed in all of the Cl2–Cl2 pairs at 3.66 Å and in none of the Cl1–Cl1 pairs at 3.71 Å. Each spin is spread over several atoms or lies between them. The spin density's absolute value adds up to 1.06 μB per formula unit, and the moments within atomic spheres, without their signs, to 0.76. The state that counts as parallel spins has a net moment of 1.00 μB per formula unit.", "This is the lowest state found from 11 collinear starts. The list's distances and energies, per Te or Cl atom, are from rougher runs with fewer k-points, on the structure relaxed from parallel spins. With the two compared states relaxed and with the full k-points, this state lies 1.2 meV per Te or Cl atom below parallel spins. The list leaves out the starts that lost their opposed spins, or that were compared only on other k-points, and some higher states. In the list, the state at 0 is a metal. On the structure relaxed from parallel spins, this order lies 1.1 meV per Te or Cl atom below them with the full k-points, and 1.1 below them with a finer mesh.", "In r²SCAN+rVV10, a gap as narrow as this crystal's is often half the real one, or less.", "By the formula's charges, its Te has a partly filled s shell, so in the real crystal those ions may split into two valences, and have no moments. In our tests the lowest forms of BaBiO₃, SrBiO₃ and BiO₂ had two Bi sites and no moments."]}}